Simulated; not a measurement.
{"formula": "Na3NO4", "space_group": "Pbca", "property": "Bader charges", "method": {"name": "r²SCAN, with Bader's analysis of the density", "program": "our DFT code", "known_error": "In our tests on over 100 crystals, our DFT code's and VASP's mean charges of an element differed by 0.01 e in the median, and by about 0.3 e at most, in perchlorates, where our DFT code's match a calculation with all the electrons."}, "notes": ["A Bader charge is not an oxidation state: in a salt it's usually smaller, and in an alloy it also counts how the atoms share the space.", "Our own script averages the atoms' charges, and gives any maximum of the density on a bond between two like atoms of a non-metal or metalloid to those atoms.", "The remaining notes are on the crystal's structure and ground state.", "The gap in r²SCAN is typically 20 to 30% too narrow, by our tests."], "structure": {"cell": {"a": 8.546, "b": 9.542, "c": 9.055}, "sites": [["Na", "8c", 0.047, 0.105, 0.1232], ["Na", "8c", 0.12, 0.6481, 0.0396], ["Na", "8c", 0.1988, 0.113, 0.7414], ["N", "8c", 0.2088, 0.1197, 0.4001], ["O", "8c", 0.1016, 0.0198, 0.3568], ["O", "8c", 0.1334, 0.2368, 0.4546], ["O", "8c", 0.1933, 0.5657, 0.5074], ["O", "8c", 0.2024, 0.6585, 0.2788]], "relaxed_in": "r²SCAN", "starting_structure": "a calculated one from the Materials Project"}, "values": {"mean_charges_e": {"Na": 0.88, "N": 0.83, "O": -0.87}, "mean_basin_volumes_Å3": {"Na": 8.5, "N": 4.1, "O": 15.6}}, "ground_state": {"method": "r²SCAN", "program": "our DFT code", "energy_above_hull_meV_per_atom": 0, "magnetic_order": "none"}, "run_times": {"this_property": ["Our DFT code, r²SCAN single point with Bader charges (64 atoms, 54 k-points): 16 s on 16 vCPUs (AMD EPYC)."]}}